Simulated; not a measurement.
{"formula": "Bi7Ta3O18", "space_group": "P1", "property": "point defect", "of": {"defect": "N on O's site", "site": ["O", "1a", 0.1179, 0.505, 0.434]}, "method": {"name": "r²SCAN supercell at one k-point, searched from several starting structures in PBEsol, corrected for its size, and set against HSE06's band edges", "program": "VASP 6.6.1, with our DFT code for the band edges and the permittivity, and pydefect 0.10.1 for the correction", "known_error": "Twenty-four acceptors' levels were 0.26 eV from measured ones on average, and mostly too deep; formation energies were 0.5 eV off for Schottky and Frenkel pairs, nearly all in halides, and a like calculation of neutral oxygen vacancies was 0.8 eV off."}, "notes": ["N₂ and O₂ are taken as no richer than at 1000 K and 1 bar, and all else is at 0 K.", "Only the nearest neighbours are listed, so longer bonds may be left out. In such a compound of Bi and Ta, HSE06's gap may be too wide as well as too narrow, and the levels' depths err with it. The edges' error also passes into the formation energies of charged states, and of those with a shallow or localised carrier.", "The remaining notes are on the crystal's structure and ground state.", "With spin–orbit coupling a gap in r²SCAN is usually too narrow, so it needn't be nearer the real one than the gap without."], "caution": "The crystal's structure or ground state is in some doubt; see the notes after the results.", "structure": {"cell": {"a": 6.655, "b": 7.613, "c": 16.687, "alpha": 103.15, "beta": 94.23, "gamma": 90.06}, "sites": [["Bi", "1a", 0, 0, 0], ["Bi", "1a", 0.0025, 0.4811, 0.9764], ["Bi", "1a", 0.132, 0.0336, 0.5845], ["Bi", "1a", 0.1297, 0.5413, 0.6197], ["Bi", "1a", 0.2998, 0.9045, 0.7992], ["Bi", "1a", 0.3573, 0.3889, 0.7959], ["Bi", "1a", 0.4681, 0.7556, 0.016], ["Bi", "1a", 0.4751, 0.2534, 0.0173], ["Bi", "1a", 0.6162, 0.8046, 0.616], ["Bi", "1a", 0.6292, 0.2927, 0.5884], ["Bi", "1a", 0.669, 0.0984, 0.2009], ["Bi", "1a", 0.7206, 0.5939, 0.1897], ["Bi", "1a", 0.9013, 0.7033, 0.4116], ["Bi", "1a", 0.9587, 0.2159, 0.4048], ["Ta", "1a", 0.1915, 0.8427, 0.188], ["Ta", "1a", 0.1952, 0.341, 0.1902], ["Ta", "1a", 0.418, 0.4611, 0.4167], ["Ta", "1a", 0.4237, 0.9566, 0.4119], ["Ta", "1a", 0.828, 0.6462, 0.7936], ["Ta", "1a", 0.8334, 0.1417, 0.7908], ["O", "1a", 0.1228, 0.579, 0.7598], ["O", "1a", 0.1276, 0.1781, 0.7781], ["O", "1a", 0.1179, 0.505, 0.434], ["O", "1a", 0.1239, 0.9272, 0.4443], ["O", "1a", 0.1348, 0.5978, 0.2007], ["O", "1a", 0.1625, 0.3143, 0.0606], ["O", "1a", 0.1655, 0.739, 0.0616], ["O", "1a", 0.2421, 0.0777, 0.1605], ["O", "1a", 0.2882, 0.8222, 0.6656], ["O", "1a", 0.303, 0.9275, 0.2993], ["O", "1a", 0.3086, 0.9812, 0.9652], ["O", "1a", 0.3179, 0.3677, 0.2978], ["O", "1a", 0.316, 0.4717, 0.9347], ["O", "1a", 0.333, 0.3243, 0.6473], ["O", "1a", 0.3575, 0.2192, 0.4375], ["O", "1a", 0.4568, 0.9779, 0.5372], ["O", "1a", 0.4601, 0.563, 0.5369], ["O", "1a", 0.4711, 0.6983, 0.3952], ["O", "1a", 0.4912, 0.3664, 0.156], ["O", "1a", 0.4913, 0.7872, 0.1577], ["O", "1a", 0.5472, 0.1005, 0.8026], ["O", "1a", 0.553, 0.7032, 0.8035], ["O", "1a", 0.6449, 0.0378, 0.0725], ["O", "1a", 0.6947, 0.0068, 0.4012], ["O", "1a", 0.6992, 0.4034, 0.4058], ["O", "1a", 0.7378, 0.5294, 0.0644], ["O", "1a", 0.7766, 0.5397, 0.6687], ["O", "1a", 0.7744, 0.1382, 0.6723], ["O", "1a", 0.798, 0.41, 0.8208], ["O", "1a", 0.8812, 0.7813, 0.5385], ["O", "1a", 0.8872, 0.8817, 0.764], ["O", "1a", 0.9038, 0.1604, 0.912], ["O", "1a", 0.9113, 0.8939, 0.197], ["O", "1a", 0.9153, 0.2987, 0.2016], ["O", "1a", 0.9311, 0.7474, 0.9066], ["O", "1a", 0.9693, 0.2572, 0.533]], "relaxed_in": "r²SCAN", "starting_structure": "a measured one from the Crystallography Open Database"}, "values": {"host_band_gap_eV": 3.66, "stable_charges": [1, -1], "transition_levels": [{"charges": "+1/-1", "above_valence_band_eV": 1.03, "below_conduction_band_eV": 2.63}], "formation_energy_with_fermi_level_at_valence_band_top_eV": {"+1": 2.49, "0": 3.72, "-1": 4.54}, "formation_energy_with_fermi_level_in_mid_gap_eV": 2.71, "growth_for_these_energies": {"favours_the_defect": "most", "chemical_potentials_from_elements_at_0_K_eV": {"N": -1.03, "O": -2.16}, "in_equilibrium_with": ["elemental Bi", "N₂ gas at 1000 K and 1 bar", "solid Bi₄Ta₂O₁₁ from the Materials Project"]}, "capture_of_a_carrier": {"charge_before": 0, "captures": "electron", "zero_phonon_line_eV": 2.84, "relaxation_energy_eV": 0.98, "mean_phonon_energy_meV": 46, "huang_rhys_factor": null, "classical_barrier_to_nonradiative_capture_eV": 0.88, "emission_peak_if_radiative_eV": 1.86, "emission_width_at_300_K_eV": 0.59}}, "ground_state": {"method": "r²SCAN", "program": "our DFT code", "energy_above_hull_meV_per_atom": 3, "magnetic_order": "none"}, "notes_on_the_results": {"notes": ["Charges from +1 to −1 were calculated, in a supercell of 112 atoms whose images lie 10.1 Å apart. There, at one mean-value k-point, away from Γ, VASP relaxed nine defect structures with PBEsol, and then, with r²SCAN, the best at each charge that the defect held. A relaxation stops, often at its first step in the second functional, once it is predicted to gain under 4 meV more in the first or 8 meV in the second, and that gain is counted. One that runs out of steps may have up to 50 meV left. The size correction (after Kumagai and Oba) uses a static permittivity of 36 to 100 by axis. Of three sites it is on the one that is lowest at a charge of −1, by 0.00 and 0.13 eV in PBEsol. Its other charges were started only there, and on another site its levels may differ. Of the 36 sites that O has, only three were calculated.", "Aligned by the mean electrostatic potential, HSE06's valence-band top lies 0.47 eV below r²SCAN's, and its conduction-band bottom 0.21 eV above r²SCAN's, whose gap is 2.98 eV with the supercell's settings. These values leave out spin–orbit coupling, which narrows the ground state's gap by 0.33 eV. Unless it is said below, a deep level stays put while those edges move, so its depth changes by that edge's shift.", "The level (+1/−1) takes more than one electron at once (negative U), and there the charge 0 lies 0.21 eV higher.", "At a charge of −1, it has 1 Ta at 2.09 Å and 3 Bi at 2.18 to 2.33 Å, where O had 1 Ta at 2.06 Å and 2 Bi at 2.16 to 2.37 Å. At a charge of +1, it has 3 Bi at 2.19 to 2.45 Å and 1 Ta at 2.24 Å, where O had 1 Ta at 2.06 Å and 2 Bi at 2.16 to 2.37 Å, and lies 0.4 Å off the site.", "These energies put the crystal 3 meV per atom above its competing phases of other formulas, which is within the functional's error, so it is taken as level with them, which narrows the chemical potentials' range or fixes them.", "At a charge of 0 the defect can capture an electron from the conduction-band bottom, which frees 2.84 eV. The atoms then move, by 9.0 amu^½ Å in mass-weighted distance, and give 0.98 eV to phonons, so the emission peaks at 1.86 eV. Of that relaxation, 0.23 eV is the correction for the cell's size, mostly for the ions' polarisation beyond it. The motion and its forces are only those within the cell. By the forces that set off that motion, the phonons' mean energy is 46 meV, and so the Huang–Rhys factor is 21. That makes the band 0.50 eV wide at half its height in the cold, and 0.59 eV at 300 K. The two states' parabolas cross 0.88 eV up, which is the classical barrier to capture without light. Any error in HSE06's gap passes into these energies. This capture is at the level (0/−1), 0.82 eV above the valence-band top and 2.84 eV below the conduction-band bottom. That isn't among the levels above, since the state at a charge of 0 misses being stable by 0.21 eV where it comes nearest. In that state, with one unpaired electron and 40% of the atoms' spin on one N, it has 1 Ta at 2.18 Å and 3 Bi at 2.23 to 2.39 Å, where O had 1 Ta at 2.06 Å and 2 Bi at 2.16 to 2.37 Å. Stiff modes rule the phonons' mean energy, and far softer ones the atoms' motion, so that Huang–Rhys factor can't be trusted. The electron is taken from its band's edge, though by this method it first traps itself in this crystal, by 0.36 eV, which would lower the zero-phonon line by as much. In our tests in GaN, this method's emission peaks were 0.15 to 0.9 eV too low.", "The remaining notes are on the crystal's structure and ground state.", "The ground state's band edges weren't searched for again with spin–orbit coupling, so its gap with that may be too wide.", "Without spin–orbit coupling, a wide gap in r²SCAN of an oxide of Bi is typically within about 10% of the measured edge of absorption."]}, "run_times": {"this_property": ["Our DFT code, r²SCAN single point (56 atoms, 12 k-points): 28 s on 16 vCPUs (AMD EPYC).", "Our DFT code, HSE06 single point with band energies (56 atoms, 9 k-points, bands at 3 k-points): 6.4 min on 32 vCPUs (AMD EPYC).", "Our DFT code, r²SCAN single point with band energies (56 atoms, 32 k-points, bands at 4 k-points): 45 s on 16 vCPUs (AMD EPYC).", "Our DFT code, r²SCAN DFPT Γ-point phonons, permittivity and Born charges with their ground state (56 atoms, 12 k-points, further k-points of its own for the field's response): 12 min on 16 vCPUs (AMD EPYC).", "pydefect, finite-size charge corrections, 18 runs: 2 to 7 s each on 4 vCPUs (AMD EPYC), summing to 68 s.", "Its runs, timed or not, include those on the perfect crystal, and any on an element, but not those behind its hull of competing phases."]}}